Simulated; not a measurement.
{"formula": "Sr3Ga2Si", "space_group": "Pnma", "property": "orbital make-up of the electronic states", "method": {"name": "r²SCAN, with Löwdin's projections of the states", "program": "our DFT code", "known_error": "In our tests on 61 crystals, our DFT code and VASP agreed within 0.05 eV on a centre and 1 point on a share nine times in ten, but another choice of orbitals often changes a share by 10 to 60% of itself, and typically moves a centre by 0.1 eV, or by 0.3 for an early metal's d and 0.7 for a metal's p."}, "notes": ["Our DFT code projects the states on free atoms' orbitals, made orthogonal by Löwdin's method, and our own script averages over energy, so counts and shares are approximate.", "A shell's centre is the mean energy of the middle 80% of its filled states, over all its element's atoms, and its marks are the means around their 10% and 90% points. Its count includes its share of the bonds, so a formally empty shell has one too.", "Energies are from the Fermi level, and states are counted down to −17 eV. A shell may have gaps between its marks, so its centre is a mean and needn't be a level. Weight in a distant band can pull a mark far out, and the centre too.", "Densities of states are of both spins, and are converged to about 5%, except beside narrow peaks and in dips. Those at the Fermi level are averaged over about 0.1 eV, so beside a steep edge they take in its tail.", "The rest of the states lies in shells that aren't named, such as most elements' outer s, or in no orbital, as between the atoms. Most metals' empty p shells aren't projected on, so their neighbours' counts and shares take in part of that weight.", "The empty d shell of Sr is projected on for the shares, and not for the counts.", "The d shell of Sr is wide enough to take in part of the neighbours' states, so its weight at the Fermi level can be too high."], "caution": "The crystal's structure or ground state is in some doubt; see the notes after the results.", "structure": {"cell": {"a": 12.88, "b": 4.212, "c": 13.474}, "sites": [["Sr", "4c", 0.0702, 0.25, 0.1231], ["Sr", "4c", 0.1979, 0.25, 0.7954], ["Sr", "4c", 0.3855, 0.25, 0.053], ["Ga", "4c", 0.2992, 0.25, 0.4816], ["Ga", "4c", 0.4614, 0.25, 0.8152], ["Si", "4c", 0.1339, 0.25, 0.3677]], "relaxed_in": "r²SCAN", "starting_structure": "a calculated one from the Alexandria database"}, "values": {"filled_shells": {"Ga 4s": {"electrons_per_atom": 1.5, "centre_eV": -5.72, "lower_mark_eV": -8.3, "upper_mark_eV": -2.5}, "Ga 4p": {"electrons_per_atom": 3.0, "centre_eV": -1.42, "lower_mark_eV": -4.6, "upper_mark_eV": -0.3}, "Si 3p": {"electrons_per_atom": 3.3, "centre_eV": -2.61, "lower_mark_eV": -6.3, "upper_mark_eV": -0.9}}, "states_at_the_fermi_level_per_eV_per_atom": 0.59, "mean_states_per_eV_per_atom_in_ranges_from_the_fermi_level": {"−1.5 to 0 eV": 0.59, "−0.3 to 0 eV": 0.67, "0 to 0.3 eV": 0.53, "0 to 1.5 eV": 0.59}, "shares_at_the_fermi_level_percent": {"Sr 4d": 49, "Ga 4p": 32, "Si 3p": 9, "Ga 4s": 1, "the rest": 9}, "states_at_the_fermi_level_per_eV_per_atom_of_its_element": {"Sr 4d": 0.58, "Ga 4s": 0.026, "Ga 4p": 0.57, "Si 3p": 0.33}}, "ground_state": {"method": "r²SCAN", "program": "our DFT code", "energy_above_hull_meV_per_atom": 83, "magnetic_order": "ferromagnetic", "kind_of_order_is_decided_in_this_method": false}, "notes_on_the_results": {"notes": ["Within 1.5 eV of the Fermi level the density of states, per eV and atom and averaged over about 0.1 eV, is highest (0.93) at −0.55 eV. It stays above half of that from −0.97 to −0.38 eV. Within 1.5 eV of the Fermi level it is lowest (0.34) at +0.40 eV.", "The remaining notes are on the crystal's structure and ground state.", "The magnetic order is undecided, since no order with opposed spins was tried. DFT often gives a metal weak moments that the real one lacks, so this one's may not be real."]}, "run_times": {"this_property": ["Our DFT code, r²SCAN single point with density of states, 4 runs (24 atoms, 400-point k-mesh for the density of states, spin-polarised): from 5.0 min (81 k-points) to 26 min (260 k-points) on 16 vCPUs (Intel Xeon), summing to 55 min.", "Of these, the runs added for the analysis of the shells (methods run: r²SCAN) used 6.5 vCPU-hours.", "Of these, the runs added for the analysis of the Fermi level (methods run: r²SCAN) used 8.3 vCPU-hours.", "A calculation may also rest on runs that weren't added for it."]}}